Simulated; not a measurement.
{"formula": "LiSrAlF6", "space_group": "P-31c", "property": "relaxed structure and ground state", "method": {"name": "r²SCAN0", "program": "dft", "in_general": "The crystal is relaxed with density functional theory in a plane-wave PAW code, using r²SCAN0, a hybrid of r²SCAN with a quarter of exact exchange, with spin. DFT starts from a learned potential's guess (PET-MAD or PET-OMat) where that lies near the starting structure, and from the starting structure too where the guess goes far. A few collinear magnetic orders are tried wherever a moment survives, and the relaxation keeps the starting symmetry unless such an order lowers it. All this is at 0 K, for perfectly ordered crystals, without zero-point energy, spin–orbit coupling, a Hubbard U or long-range dispersion forces. Here r²SCAN relaxes each crystal first and searches its magnetic orders. r²SCAN0 then relaxes it again on a coarser k-mesh, and its energy is corrected to the usual mesh by the change that r²SCAN shows between the two. In HSE06, where we tested it, that leaves an error of about 2 meV per atom in an insulator, and up to 20 in a metal. Where both functionals give a crystal no moments and a gap of over 0.15 eV, and r²SCAN shows that the coarser mesh displaces its structure, that is corrected in the same way."}, "values": {"volume_Å3_per_atom": 12.5, "density_g_per_cm3": 3.48, "formation_energy_eV_per_atom": -3.968, "band_gap_eV": 11.08, "least_direct_gap_eV": 11.12, "magnetic_order": "none"}, "structure": {"cell": {"a": 5.034, "c": 10.254}, "sites": [["Li", "2c", "1/3", "2/3", 0.25], ["Sr", "2b", 0, 0, 0], ["Al", "2d", "2/3", "1/3", 0.25], ["F", "12i", 0.0299, 0.3864, 0.6495]], "relaxed_in": "r²SCAN0", "starting_structure": "a calculated one from the Materials Project", "before_relaxation": {"space_group": "P-31c", "cell": {"a": 5.04, "c": 10.247}, "sites": [["Li", "2c", "1/3", "2/3", 0.25], ["Sr", "2b", 0, 0, 0], ["Al", "2d", "2/3", "1/3", 0.25], ["F", "12i", 0.0279, 0.3861, 0.649]]}}, "notes_on_the_results": {"notes": ["Relaxed LiSrAlF₆: space group P-31c, 18 atoms in the primitive cell, 12.50 Å³ per atom, 3.48 g/cm³", "Neighbours: Li has 6 F at 2.00 Å [LiF₆ octahedron, angles 75 to 96°]. Sr has 6 F at 2.42 Å [SrF₆ octahedron, angles 84 to 96°]. Al has 6 F at 1.80 Å [AlF₆ octahedron, angles 85 to 94°]. F has 1 Al at 1.80 Å, 1 Li at 2.00 Å and 1 Sr at 2.42 Å. The shortest Li–Al distance is 2.91 Å, Li–Sr 3.88 Å and Sr–Al 3.88 Å.", "Formation energy: −3.968 eV per atom, from bcc Li (space group Im-3m), fcc Sr (space group Fm-3m, ferromagnetic in the lowest state that our search found in r²SCAN0, unlike the real metal), fcc Al (space group Fm-3m) and F₂ molecules.", "Magnetism: no moments.", "r²SCAN had relaxed the crystal to 12.68 Å³ per atom.", "Band gap (r²SCAN0): 11.08 eV, indirect, from a point near k = (0.2, 0.2, 0.36) to Γ. The least direct gap is 11.12 eV, at Γ. On this structure r²SCAN's gap is 8.43 eV, and its least direct gap is 8.46 eV. Here k is in the reciprocal axes of the conventional cell."]}, "run_times": {"this_calculation": ["r²SCAN single point, 4 runs (18 atoms): from 8 s (18 k-points) to 39 s (256 k-points) on 4 vCPUs (Intel Xeon), summing to 1.7 min.", "r²SCAN relaxation (18 atoms, 48 k-points, 5 steps): 27 s on 4 vCPUs (Intel Xeon).", "r²SCAN0 relaxation (18 atoms, 18 k-points, 4 steps): 50 s on 16 vCPUs (Intel Xeon).", "r²SCAN single point with band energies, 3 runs (18 atoms, 48 k-points): from 11 s (bands at 12 k-points) to 18 s (bands at 35 k-points) on 4 vCPUs (Intel Xeon), summing to 45 s.", "r²SCAN0 single point with band energies (18 atoms, 32 k-points, bands at 1 k-point): 26 s on 16 vCPUs (AMD EPYC).", "Together these used 32 vCPU-minutes."]}}